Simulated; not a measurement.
{"material": "amorphous SiO₂/largely crystalline HfO₂ with an oxide layer of 75% La and 25% Tc", "family": "dipole layers between amorphous silica and largely crystalline hafnia", "design": {"dopant": "La", "codopant": "Tc", "share": 25}, "added_cations_1e14_per_cm2": {"La": 5.44, "Tc": 1.81}, "method": "Learned potentials made this structure. NEP89 quenched the two films, and PET-MAD relaxed them, and then, with every mass set to 25 u, melted the middle of the stack at 5000 K, held it at 3200 K for 4.5 ps, cooled it to 1400 K in 9 ps and then to 100 K, and relaxed it. r²SCAN at 500 eV (PAW, Γ point, dipole correction) then relaxed it for up to 12 steps, towards 0.12 eV/Å. Atoms tagged 0 stayed where the potentials put them, and those tagged 2 moved as one body. The undoped stacks' and crystalline oxides' values were calculated beforehand in the DFT code, with the same PAW files. A threshold shift is the vacuum step of a blank, which is the same stack with a layer of HfO₂, less this stack's. In trials with Tc alone, no chain of bonds joined the silica to the hafnia in 8 of 11 cells. The shift of such a cell is that of two separate faces with the oxide between them, and not of a bonded gate stack.", "check_against_measurements": "This method missed its check: for six elements, differences between mean shifts were 0.32 V off, where 0.25 was allowed and predicting no change gives 0.44. That supports a large change's direction, and not its size. The other quantities are unchecked. No measured shift was compared for Tc.", "limits": "There is no silicon channel, gate metal or fixed charge, and the layer was put at the interface by hand. The potentials have no explicit long-range electrostatics. PET-MAD's energies favour large dipoles more than r²SCAN's do, so it probably exaggerates differences between layers. The slab's free faces can set its gap. The melt's height is fixed by an assumed volume for each oxide, which the added thickness mostly repeats.", "note": "This is one small glass. Its step scatters from glass to glass by 0.6 to 1.2 V, depending on the layer, so only the mean of many is a prediction. A state's shares are as the DFT code divides it among the atoms, and another division would give other shares.", "zero_of_the_shifts": "The blank only adds HfO₂ to HfO₂, which should shift nothing, yet its vacuum step lies 0.26 ± 0.05 V from that of the stack with no layer, for an unknown cause. So the zero of these shifts is unsure by about that much, and those from the blank were mostly more negative than the measured ones.", "threshold_shift_of_all_cells_V": {"mean": -0.511, "standard_error": 0.071, "cells": 113, "mean_from_the_stack_with_no_layer": -0.247}, "r2SCAN": {"vacuum_step_hafnia_less_silica_eV": -1.881, "slab_gap_eV": 1.033, "highest_filled_state_shares": {"Si": 0.01, "O": 0.94, "Hf": 0.02, "La": 0.03, "Tc": 0.0}, "lowest_empty_state_shares": {"Si": 0.0, "O": 0.47, "Hf": 0.01, "La": 0.02, "Tc": 0.49}, "threshold_shift_V": -0.051, "largest_force_left_eV_per_angstrom": 0.111, "dopants": {"La": {"effective_coordination_number": 5.5, "oxygen_bond_angstrom": 2.445, "share_of_its_oxygens_on_Si": 0.39, "share_of_its_oxygens_on_Hf": 0.48}, "Tc": {"effective_coordination_number": 3.99, "oxygen_bond_angstrom": 1.722, "share_of_its_oxygens_on_Si": 0.0, "share_of_its_oxygens_on_Hf": 0.25}}, "Si_O_Si_bridges": 44, "oxygens_on_one_Si": 9, "O_O_bonds": 0}, "structure_from_the_learned_potentials": {"cell_angstrom": [10.5, 10.5, 30.0], "elements": "Si O O O O Si Si O O O Si O Si O O Si Si O Si Si O O O O O O O Si O O Si O O O O O O O Si O Si Si O O Si O Si O O O O Si O O O O Si O O O Si O O Si O O Si O O Si Si Si O Hf Hf O O O O O O O O Hf O Hf O O O O O Hf O Hf O Hf O O O O O Hf Hf O O Hf Hf O O O O O Hf Hf O O O O Hf Hf O O O O Hf Hf O O O O Hf Hf O O Hf Hf O Hf Hf O O O Hf O O O O O O O O La La La O O O O Tc O O Tc O La O La La O", "tags": "000001011011011100101010101100101100001101100101011011011110000110100100221222121111112221212121122121112212111222111122122112111222222112212211111111111111111111111111", "positions_angstrom": [[2.89, 8.423, 5.667], [7.888, 6.806, 6.016], [8.286, 2.009, 6.994], [9.665, 8.575, 5.519], [4.387, 8.602, 5.092], [7.721, 2.063, 13.825], [6.776, 9.222, 8.549], [4.296, 3.757, 9.437], [0.019, 6.007, 10.462], [8.072, 8.752, 7.685], [0.955, 0.414, 12.355], [9.876, 3.548, 9.968], [1.938, 3.24, 6.734], [7.118, 0.058, 9.356], [6.014, 5.734, 14.794], [9.315, 5.131, 9.714], [1.843, 8.073, 8.208], [3.144, 2.26, 6.255], [5.789, 4.424, 13.917], [1.388, 6.0, 6.209], [5.749, 1.897, 10.453], [4.971, 0.527, 5.502], [3.228, 8.377, 14.072], [1.742, 9.541, 5.31], [8.456, 1.511, 10.664], [8.966, 5.626, 8.204], [6.11, 4.742, 12.332], [7.385, 5.715, 11.96], [0.643, 9.047, 7.667], [0.4, 2.81, 6.43], [9.857, 1.841, 9.972], [2.182, 4.626, 5.971], [4.303, 8.264, 11.615], [7.916, 5.341, 10.461], [7.006, 9.18, 5.257], [5.868, 2.868, 5.946], [1.496, 6.551, 7.741], [10.315, 5.756, 5.912], [2.932, 8.41, 12.522], [6.174, 8.157, 9.633], [8.16, 8.385, 6.091], [6.963, 0.808, 10.895], [6.827, 1.551, 12.574], [10.125, 0.452, 6.04], [8.85, 5.644, 6.58], [0.468, 1.249, 11.004], [0.329, 9.528, 6.129], [1.81, 8.046, 9.79], [4.987, 1.571, 8.006], [10.22, 10.191, 13.077], [1.904, 7.16, 12.099], [9.874, 1.693, 7.011], [2.322, 3.189, 11.12], [6.303, 9.923, 11.613], [2.157, 7.042, 5.232], [6.807, 7.258, 11.983], [5.891, 8.381, 11.233], [2.531, 5.525, 10.052], [2.258, 9.922, 12.082], [5.635, 9.435, 7.422], [4.702, 1.822, 6.413], [6.578, 3.609, 8.308], [3.113, 8.473, 7.284], [1.538, 6.654, 10.603], [1.47, 1.628, 13.353], [1.97, 3.516, 8.319], [2.725, 3.936, 9.75], [10.328, 1.296, 8.496], [8.047, 4.34, 6.116], [5.444, 2.707, 9.079], [7.188, 3.207, 6.838], [5.518, 9.542, 5.809], [3.547, 2.097, 23.08], [0.046, 0.626, 24.474], [8.681, 7.662, 19.266], [7.042, 2.096, 23.085], [5.292, 4.584, 24.85], [5.297, 7.025, 24.901], [5.292, 8.59, 21.283], [5.298, 9.833, 24.846], [9.237, 9.981, 16.434], [7.44, 6.457, 20.222], [8.799, 8.978, 21.179], [3.551, 9.573, 20.736], [4.036, 0.738, 14.757], [0.2, 4.552, 20.56], [0.043, 4.624, 22.893], [0.041, 7.348, 23.088], [0.052, 9.876, 22.889], [9.896, 7.363, 14.816], [1.799, 9.831, 24.844], [1.574, 7.437, 19.222], [3.544, 4.625, 22.895], [1.694, 1.824, 19.143], [0.044, 2.099, 23.087], [7.15, 4.634, 20.724], [10.219, 6.335, 19.859], [3.545, 7.346, 23.091], [8.792, 4.584, 24.849], [8.9, 3.777, 21.172], [7.049, 7.344, 23.082], [0.161, 9.99, 20.731], [3.49, 4.376, 20.716], [1.051, 9.864, 15.539], [1.799, 1.772, 24.897], [3.547, 0.626, 24.472], [5.602, 2.145, 19.472], [8.791, 7.028, 24.908], [4.43, 4.736, 16.934], [1.995, 3.939, 16.797], [7.348, 1.204, 20.112], [3.551, 9.87, 22.89], [7.045, 5.878, 24.477], [8.793, 3.214, 23.376], [5.357, 3.553, 21.25], [1.685, 8.53, 21.222], [4.954, 0.453, 20.406], [0.118, 4.324, 14.936], [7.044, 0.628, 24.476], [8.794, 8.464, 23.373], [2.506, 1.038, 17.563], [1.792, 4.58, 24.849], [8.799, 9.837, 24.841], [6.857, 3.656, 19.07], [10.012, 0.572, 14.867], [1.794, 8.462, 23.373], [0.528, 3.5, 18.892], [8.91, 7.353, 17.359], [1.796, 3.339, 21.243], [5.292, 1.777, 24.903], [5.294, 3.216, 23.375], [5.298, 8.462, 23.374], [1.788, 7.023, 24.903], [7.045, 9.874, 22.892], [0.04, 5.876, 24.479], [6.836, 9.895, 20.74], [10.298, 0.954, 19.445], [1.795, 3.214, 23.373], [3.542, 5.876, 24.48], [4.787, 5.683, 19.505], [8.793, 1.777, 24.902], [7.046, 4.622, 22.894], [10.397, 8.297, 16.373], [10.262, 2.105, 16.44], [6.893, 5.842, 17.526], [3.607, 2.933, 19.303], [7.417, 9.265, 18.949], [5.799, 1.505, 17.629], [2.037, 0.514, 20.64], [3.166, 8.648, 19.054], [0.026, 8.792, 19.107], [4.087, 1.613, 12.714], [4.047, 2.353, 16.307], [8.215, 0.902, 17.835], [9.55, 4.76, 17.276], [4.439, 3.509, 14.03], [1.536, 7.432, 17.237], [2.135, 5.714, 20.19], [0.3, 3.808, 16.616], [8.634, 5.398, 12.929], [7.946, 1.005, 15.03], [5.236, 5.952, 17.798], [7.013, 3.399, 14.466], [8.339, 5.862, 15.258], [9.311, 2.334, 13.485], [3.159, 9.353, 16.094], [0.366, 3.698, 12.573], [4.738, 7.473, 17.241]]}, "structure_after_r2SCAN": {"cell_angstrom": [10.5, 10.5, 30.0], "elements": "Si O O O O Si Si O O O Si O Si O O Si Si O Si Si O O O O O O O Si O O Si O O O O O O O Si O Si Si O O Si O Si O O O O Si O O O O Si O O O Si O O Si O O Si O O Si Si Si O Hf Hf O O O O O O O O Hf O Hf O O O O O Hf O Hf O Hf O O O O O Hf Hf O O Hf Hf O O O O O Hf Hf O O O O Hf Hf O O O O Hf Hf O O O O Hf Hf O O Hf Hf O Hf Hf O O O Hf O O O O O O O O La La La O O O O Tc O O Tc O La O La La O", "tags": "000001011011011100101010101100101100001101100101011011011110000110100100221222121111112221212121122121112212111222111122122112111222222112212211111111111111111111111111", "positions_angstrom": [[2.89, 8.423, 5.667], [7.888, 6.806, 6.016], [8.286, 2.009, 6.994], [9.665, 8.575, 5.519], [4.387, 8.602, 5.092], [7.828, 2.09, 13.788], [6.776, 9.222, 8.549], [4.317, 3.743, 9.438], [0.089, 5.979, 10.458], [8.072, 8.752, 7.685], [1.046, 0.405, 12.257], [9.896, 3.548, 9.954], [1.938, 3.24, 6.734], [7.124, 0.061, 9.351], [6.189, 5.791, 14.664], [9.367, 5.138, 9.691], [1.843, 8.073, 8.208], [3.144, 2.26, 6.255], [5.917, 4.464, 13.829], [1.388, 6.0, 6.209], [5.798, 1.899, 10.455], [4.971, 0.527, 5.502], [3.352, 8.44, 14.016], [1.742, 9.541, 5.31], [8.512, 1.479, 10.668], [8.966, 5.626, 8.204], [6.219, 4.731, 12.242], [7.471, 5.737, 11.913], [0.643, 9.047, 7.667], [0.4, 2.81, 6.43], [9.887, 1.839, 9.96], [2.182, 4.626, 5.971], [4.369, 8.232, 11.566], [7.971, 5.375, 10.419], [7.006, 9.18, 5.257], [5.868, 2.868, 5.946], [1.496, 6.551, 7.741], [10.315, 5.756, 5.912], [3.016, 8.422, 12.478], [6.22, 8.142, 9.63], [8.16, 8.385, 6.091], [7.012, 0.796, 10.891], [6.91, 1.542, 12.571], [10.125, 0.452, 6.04], [8.85, 5.644, 6.58], [0.549, 1.262, 10.939], [0.329, 9.528, 6.129], [1.82, 8.064, 9.789], [4.987, 1.571, 8.006], [10.302, 10.171, 12.961], [1.977, 7.166, 12.09], [9.874, 1.693, 7.011], [2.34, 3.23, 11.095], [6.352, 9.916, 11.617], [2.157, 7.042, 5.232], [6.897, 7.275, 11.978], [5.956, 8.373, 11.223], [2.592, 5.553, 10.023], [2.352, 9.926, 11.994], [5.635, 9.435, 7.422], [4.702, 1.822, 6.413], [6.578, 3.609, 8.308], [3.113, 8.473, 7.284], [1.596, 6.669, 10.597], [1.511, 1.594, 13.306], [1.97, 3.516, 8.319], [2.752, 3.96, 9.718], [10.328, 1.296, 8.496], [8.047, 4.34, 6.116], [5.464, 2.696, 9.077], [7.188, 3.207, 6.838], [5.518, 9.542, 5.809], [3.866, 2.202, 22.858], [0.365, 0.731, 24.251], [8.987, 7.743, 19.065], [7.361, 2.201, 22.862], [5.611, 4.689, 24.627], [5.616, 7.13, 24.678], [5.587, 8.677, 21.064], [5.617, 9.938, 24.624], [9.466, 9.96, 16.231], [7.755, 6.532, 20.008], [9.104, 9.064, 20.966], [3.854, 9.67, 20.513], [4.223, 0.869, 14.702], [0.511, 4.673, 20.368], [0.362, 4.729, 22.67], [0.36, 7.452, 22.865], [0.371, 9.98, 22.666], [10.176, 7.326, 14.645], [2.118, 9.935, 24.622], [1.868, 7.538, 19.023], [3.863, 4.73, 22.672], [1.972, 1.942, 19.009], [0.364, 2.204, 22.864], [7.477, 4.708, 20.498], [10.528, 6.434, 19.644], [3.864, 7.45, 22.868], [9.112, 4.689, 24.626], [9.223, 3.867, 20.961], [7.368, 7.448, 22.859], [0.463, 10.082, 20.512], [3.8, 4.5, 20.493], [1.277, 9.951, 15.392], [2.118, 1.877, 24.674], [3.866, 0.731, 24.249], [5.894, 2.241, 19.301], [9.11, 7.133, 24.685], [4.531, 4.997, 16.733], [2.147, 4.075, 16.617], [7.631, 1.279, 19.904], [3.87, 9.975, 22.667], [7.364, 5.982, 24.254], [9.112, 3.319, 23.153], [5.665, 3.665, 21.029], [2.001, 8.615, 21.006], [5.248, 0.551, 20.221], [0.214, 4.38, 14.84], [7.363, 0.733, 24.253], [9.113, 8.569, 23.15], [2.754, 1.174, 17.412], [2.111, 4.685, 24.626], [9.118, 9.942, 24.618], [7.165, 3.731, 18.856], [10.219, 0.612, 14.718], [2.113, 8.566, 23.15], [0.795, 3.61, 18.694], [9.186, 7.39, 17.164], [2.113, 3.432, 21.009], [5.612, 1.882, 24.68], [5.613, 3.321, 23.152], [5.617, 8.567, 23.151], [2.108, 7.127, 24.68], [7.364, 9.978, 22.669], [0.359, 5.981, 24.256], [7.131, 9.979, 20.533], [10.604, 1.055, 19.264], [2.114, 3.319, 23.15], [3.861, 5.98, 24.258], [5.056, 5.86, 19.303], [9.112, 1.882, 24.68], [7.365, 4.726, 22.671], [10.69, 8.324, 16.155], [10.484, 2.157, 16.35], [7.09, 5.895, 17.351], [3.914, 3.078, 19.068], [7.687, 9.319, 18.748], [6.022, 1.578, 17.467], [2.339, 0.604, 20.464], [3.436, 8.789, 18.811], [0.324, 8.891, 18.892], [4.169, 1.654, 12.647], [4.286, 2.542, 16.216], [8.4, 0.908, 17.59], [9.732, 4.82, 17.188], [4.544, 3.593, 13.944], [1.821, 7.486, 17.053], [2.428, 5.82, 20.001], [0.455, 3.856, 16.488], [8.735, 5.4, 12.858], [8.126, 1.079, 15.017], [5.442, 6.141, 17.586], [7.102, 3.42, 14.422], [8.501, 5.965, 15.166], [9.405, 2.376, 13.403], [3.418, 9.498, 16.025], [0.421, 3.767, 12.458], [5.073, 7.71, 17.046]]}, "run_times": ["melt and quench of 2 cells with the learned potential PET-MAD, 64 runs (168 atoms): 2,134 to 11,784 s each on 4 vCPUs (AMD EPYC, Intel Xeon).", "r²SCAN relaxation, 128 runs (168 atoms): 155 to 1,141 s each on 16 vCPUs (AMD EPYC, Intel Xeon).", "HSE06 single point, 4 runs (168 atoms): 984 to 2,833 s each on 16 vCPUs (AMD EPYC, Intel Xeon)."]}